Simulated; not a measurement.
{"formula": "PbC4NH5S2", "space_group": "P-1", "property": "Seebeck coefficient against doping and temperature", "of": {"carriers": "holes"}, "method": {"name": "Boltzmann equation at a constant relaxation time, on HSE06's bands with spin–orbit coupling, as our own script fitted them to its levels and r²SCAN's", "program": "The DFT code and BoltzTraP2 26.3.1", "known_error": "In our only tests with gaps over 1 eV in r²SCAN, on three oxides and TiCoSb, whose gaps reach 2.2 eV, it fell short of all 14 measured coefficients, typically by a third."}, "notes": ["BoltzTraP2 interpolated the bands from 519 k-points that symmetry leaves distinct, and misses further points near the edges by about 1 meV.", "Each mass is that of one parabolic band with as many holes and the same conductivity or Seebeck coefficient.", "While one sign of carrier conducts, the coefficient depends on how the relaxation time changes with energy, and not on its length. The second set of values has scattering in proportion to the density of states, which in doped crystals missed measurements by more, nearly always falling short, and sometimes had the wrong sign.", "The highest power factor is sought among the dopings of 10¹⁷ to 10²¹ per cm³ that give the coefficient the carriers' own sign, and leave the Fermi level within 0.5 eV of the gap.", "Doping only moves the Fermi level in the static crystal's bands, which is crude at 10²¹ per cm³. Phonon drag and polarons are left out, and whether the crystal can be so doped or so heated isn't calculated.", "The remaining notes are on the crystal's structure and ground state.", "The gap in r²SCAN is typically 20 to 30% too narrow, by our tests.", "With spin–orbit coupling a gap in r²SCAN is usually too narrow, so it needn't be nearer the real one than the gap without."], "caution": "Some of these results are doubtful; see the notes after them.", "structure": {"cell": {"a": 7.124, "b": 7.154, "c": 8.421, "alpha": 85.14, "beta": 65.92, "gamma": 61.74}, "sites": [["N", "2i", 0.1022, -0.1463, 0.2782], ["H", "2i", -0.0009, -0.0292, 0.2272], ["H", "2i", 0.0979, 0.7627, 0.5215], ["H", "2i", 0.1808, 0.0696, 0.4775], ["H", "2i", 0.2617, 0.8484, 0.2251], ["H", "2i", 0.4815, 0.1805, 0.4403], ["Pb", "2i", 0.1791, 0.4907, 0.1357], ["C", "2i", 0.0004, 0.0974, 0.5303], ["C", "2i", 0.4073, 0.4009, 0.6423], ["C", "2i", 0.4182, 0.5849, 0.6752], ["C", "2i", 0.4871, 0.3228, 0.4675], ["S", "2i", 0.3089, 0.2586, 0.8086], ["S", "2i", 0.313, 0.7141, 0.8857]], "relaxed_in": "r²SCAN", "starting_structure": "a measured one from the Crystallography Open Database"}, "values": {"net_doping_per_cm3": [1e+18, 1e+19, 1e+20, 1e+21], "seebeck_coefficient_microvolt_per_K": {"300 K": [588, 391, 207, 58], "600 K": [677, 479, 283, 97], "900 K": [712, 514, 316, 119]}, "seebeck_coefficient_with_scattering_by_density_of_states_microvolt_per_K": {"300 K": [512, 316, 140, 61], "600 K": [632, 434, 245, 99], "900 K": [694, 496, 302, 130]}, "seebeck_coefficient_by_axis_microvolt_per_K": {"best conducting": {"300 K": [596, 399, 214, 55], "600 K": [678, 480, 283, 90], "900 K": [709, 510, 312, 111]}, "second": {"300 K": [577, 380, 196, 72], "600 K": [680, 482, 289, 116], "900 K": [726, 528, 331, 138]}, "third": {"300 K": [548, 351, 162, 29], "600 K": [626, 428, 233, 64], "900 K": [668, 469, 272, 86]}}, "conductivity_over_relaxation_time_1e18_per_ohm_m_s": {"300 K": [0.032, 0.32, 3.1, 26], "600 K": [0.028, 0.28, 2.7, 24], "900 K": [0.025, 0.25, 2.5, 23]}, "conductivity_over_relaxation_time_by_axis_1e18_per_ohm_m_s": {"best conducting": {"300 K": [0.063, 0.63, 6.2, 55], "600 K": [0.058, 0.58, 5.7, 50], "900 K": [0.052, 0.52, 5.2, 45]}, "second": {"300 K": [0.027, 0.27, 2.5, 20], "600 K": [0.023, 0.23, 2.2, 21], "900 K": [0.022, 0.22, 2.1, 21]}, "third": {"300 K": [0.0054, 0.054, 0.47, 1.8], "600 K": [0.0032, 0.032, 0.3, 1.7], "900 K": [0.0024, 0.023, 0.22, 1.5]}}, "fermi_level_below_the_valence_band_top_eV": {"300 K": [-0.11, -0.05, 0.02, 0.15], "600 K": [-0.28, -0.16, -0.04, 0.14], "900 K": [-0.47, -0.29, -0.11, 0.13]}, "conductivity_mass_in_electron_masses": {"300 K": [0.88, 0.88, 0.91, 1.1], "600 K": [1.0, 1.0, 1.0, 1.2], "900 K": [1.1, 1.1, 1.1, 1.2]}, "seebeck_mass_in_electron_masses": {"300 K": [2.1, 2.1, 2.2, 2.0], "600 K": [2.1, 2.1, 2.1, 1.7], "900 K": [1.8, 1.8, 1.8, 1.5]}, "highest_power_factor_over_relaxation_time_1e10_W_per_m_K2_s": {"300 K": 15, "600 K": 30, "900 K": 38}, "doping_at_that_power_factor_per_cm3": {"300 K": 3e+20, "600 K": 4e+20, "900 K": 5e+20}, "seebeck_coefficient_at_that_power_factor_microvolt_per_K": {"300 K": 135, "600 K": 170, "900 K": 182}, "gap_of_these_bands_eV": 2.65}, "ground_state": {"method": "r²SCAN", "program": "dft", "energy_above_hull_meV_per_atom": 148, "magnetic_order": "none"}, "notes_on_the_results": {"notes": ["The bands are r²SCAN's, corrected by a fit to HSE06's own levels at 39 k-points. Near the edges the fit misses a point that is left out of it by about 2 meV, on average.", "The bands have a gap of 2.65 eV, against a gap of 2.16 eV in r²SCAN with spin–orbit coupling.", "Within 0.3 eV of their top, the valence bands have maxima at a point near k = (0.33, 0.18, −0.29) (2 valleys). Here k is in the reciprocal axes of the conventional cell. Valleys with a barrier of under 15 meV between them count as one.", "The values without an axis are for grains of all orientations side by side. In so low a symmetry the axes are the conductivity's principal ones, which are found anew at each doping and temperature. It can conduct under 5% as well along the third as it does at best, so the coefficient there is of little use.", "The remaining notes are on the crystal's structure and ground state.", "The crystal's relaxation moved far from the starting structure.", "Its cell's c ends 7% longer than in the measured structure from which it began, which is beyond the usual error."]}, "run_times": {"this_property": ["r²SCAN+SOC single point with band energies, 8 runs (26 atoms, 40 k-points): from 15 s (bands at 7 k-points) to 69 s (bands at 129 k-points) on 16 vCPUs (AMD EPYC), summing to 5.4 min.", "Gaussian-process model of a hybrid's correction to the bands, 3 runs: 2 s each on 4 vCPUs (Intel Xeon), summing to 6 s.", "HSE06+SOC single point with band energies, 2 runs (26 atoms, 12 k-points, light settings): 2.0 min (bands at 18 k-points) and 2.0 min (bands at 14 k-points) on 16 vCPUs (AMD EPYC).", "BoltzTraP2, band interpolation and Boltzmann transport (26 atoms, 6 bands, 519 irreducible k-points): 5 s on 4 vCPUs (Intel Xeon).", "BoltzTraP2, band interpolation and search for valleys (26 atoms, 6 bands, 519 irreducible k-points): 4 s on 4 vCPUs (Intel Xeon).", "Together these used 2.5 vCPU-hours."]}}